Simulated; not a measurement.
{"formula": "Na3Cl", "space_group": "P4/mmm", "property": "plasma frequency and Fermi velocity", "method": {"name": "r²SCAN+rVV10", "program": "The DFT code and BoltzTraP2 26.3.1", "known_error": "In our tests on 28 metals, its plasma frequencies missed the measured ones by 13% in the median and were mostly too high, most of all in the magnets Fe and FeSn, at 1.7 and 2.6 times the measured."}, "notes": ["BoltzTraP2 interpolated the bands from 168 irreducible k-points. The sums over the Fermi surface are at 300 K, without spin–orbit coupling. The plasma frequency is Drude's, unscreened. All electrons are taken to have one mean free path λ, which isn't calculated. Correlations that make electrons heavier are left out."], "caution": "The crystal's structure or ground state is in some doubt; see the notes after the results.", "values": {"plasma_frequency_eV": 3.97, "rms_fermi_velocity_1e5_m_per_s": 8.0, "resistivity_times_mean_free_path_1e-16_ohm_m2": 25.5, "lowest_plasma_frequency_eV": 1.45, "highest_plasma_frequency_eV": 4.75, "resistivity_times_mean_free_path_along_best_axis_1e-16_ohm_m2": 18.0, "resistivity_times_mean_free_path_along_worst_axis_1e-16_ohm_m2": 154}, "structure": {"cell": {"a": 3.484, "c": 9.556}, "sites": [["Na", "1a", 0, 0, 0], ["Na", "2h", 0.5, 0.5, 0.3258], ["Cl", "1b", 0, 0, 0.5]], "relaxed_in": "r²SCAN+rVV10", "starting_structure": "a calculated one from the Open Quantum Materials Database"}, "ground_state": {"method": "r²SCAN+rVV10", "program": "dft", "energy_above_hull_meV_per_atom": 142, "magnetic_order": "none"}, "notes_on_the_results": {"notes": ["The plasma frequency is 4.75 eV in the ab plane and 1.45 along c, with a root mean square of 3.97. On their own k-mesh, these sums have 0.27 states per eV and atom at the Fermi level.", "The resistivity times λ is 18.0 × 10⁻¹⁶ Ω m² in the ab plane and 154 along c, with a harmonic mean of 25.5.", "The remaining notes are on the crystal's structure and ground state.", "The crystal's relaxation moved far from the starting structure."]}, "run_times": {"this_property": ["r²SCAN+rVV10 single point with band energies, 2 runs (4 atoms, 384 k-points): 8 s (bands at 72 k-points) and 8 s (bands at 168 k-points) on 4 vCPUs (AMD EPYC).", "r²SCAN+rVV10 single point with band energies (4 atoms, 384 k-points, bands at 320 k-points): 6 s on 16 vCPUs (AMD EPYC).", "BoltzTraP2, band interpolation and Boltzmann transport, 2 runs (4 atoms, 2 bands): 4 s (72 irreducible k-points) and 9 s (168 irreducible k-points) on 4 vCPUs (Intel Xeon).", "Together these used 3.5 vCPU-minutes."]}}